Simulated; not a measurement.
{"formula": "CdAl4Sb4S", "space_group": "R3m", "property": "point defect", "of": {"defect": "Al on Cd's site"}, "method": {"name": "r²SCAN+rVV10 supercell at one k-point, searched from several starting structures in PBEsol, corrected for its size, and set against HSE06's band edges", "program": "VASP 6.6.1, with our DFT code for the band edges and the permittivity, and pydefect 0.10.1 for the correction"}, "notes": ["Charges from +1 to −1 were calculated, in a supercell of 70 atoms whose images lie 11.4 Å apart. There, at one mean-value k-point, away from Γ, VASP relaxed eleven defect structures with PBEsol, and then, with r²SCAN+rVV10, the best at each charge that the defect held. A relaxation stops, often at its first step in the second functional, once it is predicted to gain under 4 meV more in the first or 8 meV in the second, and that gain is counted. One that runs out of steps may have up to 50 meV left. The size correction (after Kumagai and Oba) uses a static permittivity of 11.3.", "Only the nearest neighbours are listed, so longer bonds may be left out.", "The remaining notes are on the crystal's structure and ground state.", "Without spin–orbit coupling, a narrow gap in r²SCAN+rVV10 of a compound of Sb, Te, Hg or Tl can be too wide as well as too narrow.", "With spin–orbit coupling a gap in r²SCAN+rVV10 is usually too narrow, so it needn't be nearer the real one than the gap without."], "values": {"host_band_gap_eV": 1.34, "stable_charges": [1, 0], "transition_levels": [{"charges": "+1/0", "above_valence_band_eV": 1.32, "below_conduction_band_eV": 0.02, "kind": "shallow donor"}], "formation_energy_with_fermi_level_at_valence_band_top_eV": {"+1": -0.04, "0": 1.28, "-1": 2.98}, "formation_energy_with_fermi_level_in_mid_gap_eV": 0.63, "growth_for_these_energies": {"favours_the_defect": "most", "chemical_potentials_from_elements_at_0_K_eV": {"Al": -0.31, "Cd": 0.0}, "in_equilibrium_with": ["the phases into which the crystal would decompose, in its place", "solid AlSb from the Materials Project", "solid CdSb from the Materials Project"]}}, "structure": {"cell": {"a": 4.325, "c": 52.529}, "sites": [["Cd", "3a", 0, 0, 0], ["Al", "3a", 0, 0, 0.1961], ["Al", "3a", 0, 0, 0.3936], ["Al", "3a", 0, 0, 0.5973], ["Al", "3a", 0, 0, 0.7948], ["Sb", "3a", 0, 0, 0.1452], ["Sb", "3a", 0, 0, 0.5465], ["Sb", "3a", 0, 0, 0.744], ["Sb", "3a", 0, 0, 0.9475], ["S", "3a", 0, 0, 0.3504]], "relaxed_in": "r²SCAN+rVV10", "starting_structure": "a calculated one, made by putting other elements into a structure from the Materials Project or the Crystallography Open Database and relaxing it with the learned potential PET-OMat"}, "ground_state": {"method": "r²SCAN+rVV10", "program": "our DFT code", "energy_above_hull_meV_per_atom": 16, "magnetic_order": "none"}, "notes_on_the_results": {"notes": ["Aligned by the mean electrostatic potential, HSE06's valence-band top lies 0.20 eV below r²SCAN+rVV10's, and its conduction-band bottom 0.18 eV above r²SCAN+rVV10's, whose gap is 0.97 eV with the supercell's settings. These values leave out spin–orbit coupling, which narrows the ground state's gap by 0.20 eV. Unless it is said below, a deep level stays put while those edges move, so its depth changes by that edge's shift.", "The level (+1/0) is shallow: no deeper state of its electron was found by a search that began in PBEsol, and a hydrogen-like model with a calculated band mass of 0.2 free-electron masses binds it by roughly 0.022 eV. No negative state was found to be stable in the gap (though the crossing (+1/−1) lies only 0.17 eV inside the conduction band).", "At a charge of +1, it has 3 S at 2.37 Å and 1 Sb at 2.70 Å, where Cd had 3 S at 2.65 Å and 1 Sb at 2.76 Å.", "At a charge of −1 it or the atoms near it can rearrange, but the best such structure that was found misses being stable by 0.36 eV where it comes nearest: it has 3 S at 2.69 Å and 1 Sb at 3.11 Å, where Cd had 3 S at 2.65 Å and 1 Sb at 2.76 Å, and lies 0.9 Å off the site.", "These energies put the crystal 16 meV per atom above its competing phases of other formulas, which is within the functional's error, so it is taken as level with them, which narrows the chemical potentials' range or fixes them.", "With the Fermi level less than 0.04 eV above the valence-band top its energy is below zero, so it would form until it had pushed the Fermi level back."], "on_the_method": {"known_error": "This sort of defect wasn't checked systematically, but donors' levels deeper than 0.1 eV were 0.4 eV from measured ones on average, and anion vacancies' 0.6 eV; formation energies were 0.5 eV off for Schottky and Frenkel pairs, nearly all in halides, and a like calculation of neutral oxygen vacancies was 0.8 eV off."}}, "run_times": {"this_property": ["Our DFT code, r²SCAN single point, 2 runs (10 atoms): 10 s (49 k-points) and 15 s (169 k-points) on 4 vCPUs (AMD EPYC).", "Our DFT code, r²SCAN single point with band energies, 2 runs (10 atoms, 49 k-points): 8 s (bands at 3 k-points) and 13 s (bands at 28 k-points) on 4 vCPUs (AMD EPYC).", "Our DFT code, HSE06 single point (10 atoms, 64 k-points): 55 s on 16 vCPUs (Intel Xeon).", "Our DFT code, r²SCAN single point with band energies (10 atoms, 100 k-points, bands at 4 k-points): 16 s on 4 vCPUs (Intel Xeon Platinum 8124M).", "Our DFT code, r²SCAN DFPT Γ-point phonons, permittivity and Born charges with their ground state (10 atoms, 100 k-points, 200-point k-mesh for the density and further k-points of its own for the field's response): 5.7 min on 4 vCPUs (Intel Xeon 6975P-C).", "pydefect, finite-size charge corrections, 16 runs: 2 to 4 s each on 4 vCPUs, summing to 50 s.", "Its runs, timed or not, include those on the perfect crystal, and any on an element, but not those behind its hull of competing phases."]}}